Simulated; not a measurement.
{"formula": "CaRhGa", "space_group": "P4/nmm", "property": "relaxed structure and formation energy", "method": {"name": "r²SCAN", "program": "dft", "known_error": "On alloys and other crystals with few anions or none in our tests, it missed measured formation enthalpies by 0.05 eV per atom and volumes by 1.5% on average. Its competing phases and elements may have used any of our builds. Put on one zero, their energies agreed within 0.13 meV per atom in nine of ten, but about one magnetic run in fifty ended in another state."}, "notes": ["A learned potential took the relaxation's first steps, and DFT finished it. No distortion of lower symmetry was looked for, except any that an order of spins or orbitals brings, so the crystal may be unstable against one.", "The hull is built from a list of measured and predicted phases of these elements, in the same method. Most of those were relaxed by a learned potential and then loosely by DFT, which in a few left the potential's cell as it was.", "In our tests the cohesive energies of 22 transition metals missed by 0.4 eV per atom on average, and a compound carries its elements' errors in proportion.", "The states at the Fermi level are averaged over about 0.1 eV.", "The formation energy is relative to fcc Ca, fcc Rh and α-Ga."], "values": {"formation_energy_eV_per_atom": -0.764, "energy_above_hull_meV_per_atom": 0, "cohesive_energy_eV_per_atom": 4.22, "band_gap_eV": 0.0, "states_at_fermi_level_per_eV_per_atom": 0.25, "unenhanced_sommerfeld_coefficient_mJ_per_K2_per_mol_of_atoms": 0.58, "density_g_per_cm3": 5.6, "volume_Å3_per_atom": 21.04, "magnetic_order": "none", "dimensions_of_bonding": 3, "is_polar": false, "nearest_neighbours_Å": {"Rh–Ga": 2.51, "Ca–Rh": 3.01}, "neighbours": {"Ca": "4 Rh at 3.01 Å and 6 Ga (4 at 3.16, 1 at 3.38 and 1 at 3.41 Å)", "Rh": "4 Ga at 2.51 Å, 4 Ca at 3.01 Å and 4 Rh at 3.05 Å [distorted cuboctahedron]", "Ga": "4 Rh at 2.51 Å and 6 Ca (4 at 3.16, 1 at 3.38 and 1 at 3.41 Å)"}, "shortest_distances_of_other_pairs_Å": {"Ga–Ga": 3.98}, "lowest_mixture_of_other_formulas": [{"formula": "Ca3Rh2Ga2", "space_group": "Pbcm", "share_of_atoms": 0.583, "formation_energy_eV_per_atom": -0.666, "structure_is_from": "Alexandria"}, {"formula": "CaRh2Ga2", "space_group": "I4/mmm", "share_of_atoms": 0.417, "formation_energy_eV_per_atom": -0.777, "structure_is_from": "OQMD"}], "energy_above_that_mixture_meV_per_atom": -52}, "structure": {"origin_choice": 2, "cell": {"a": 4.312, "c": 6.791}, "sites": [["Ca", "2c", 0.25, 0.25, 0.3092], ["Rh", "2a", 0.75, 0.25, 0], ["Ga", "2c", 0.25, 0.25, 0.812]], "relaxed_in": "r²SCAN", "before_relaxation": {"source": "a calculated one from the Alexandria database", "space_group": "P4/nmm", "origin_choice": 2, "cell": {"a": 4.341, "c": 6.816}, "sites": [["Ca", "2c", 0.25, 0.25, 0.3111], ["Rh", "2a", 0.75, 0.25, 0], ["Ga", "2c", 0.25, 0.25, 0.8079]]}}, "notes_on_the_results": {"notes": ["Another structure of this formula, one built by analogy with a form of CaRhIn, in space group Pnma, lies 34 meV per atom above the crystal.", "The relaxed crystal is itself among the listed phases, one from Alexandria.", "No lower state came from starting with parallel spins.", "Its electrons could fill whole bands, but these overlap the next by at least 0.78 eV."]}, "run_times": {"relaxation_and_ground_state": ["The learned potential PET-MAD, first guess at the structure, which DFT may not use (6 atoms): 11 s on 4 vCPUs (Intel Xeon).", "r²SCAN single point, 5 runs (6 atoms): from 6 s (256 k-points, light settings) to 10 s (640 k-points) on 4 vCPUs (AMD EPYC), summing to 45 s.", "r²SCAN relaxation (6 atoms, 294 k-points, 5 steps): 13 s on 4 vCPUs (AMD EPYC).", "r²SCAN single point with band energies (6 atoms, 384 k-points, bands at 179 k-points): 13 s on 4 vCPUs (AMD EPYC).", "Together these used 5.5 vCPU-minutes."]}}